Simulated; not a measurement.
{"formula": "Si3P4", "space_group": "P-43m", "property": "point defect", "of": {"defect": "O on P's site"}, "method": {"name": "DD-RSH-CAM supercell at one k-point, with the atoms held where r²SCAN left them after a search in PBEsol, and corrected for its size", "program": "VASP 6.6.1, with our DFT code for the band gap and the permittivities, and pydefect 0.10.1 for the correction", "known_error": "Seventeen donors' levels were 0.19 eV from measured ones on average, but the six deeper than 0.1 eV were 0.4 off and the worst 1.7."}, "notes": ["Charges from +1 to −1 were calculated, in a supercell of 56 atoms whose images lie 10.2 Å apart. There, at one mean-value k-point, away from Γ, VASP relaxed twelve defect structures with PBEsol, and then, with r²SCAN, the best at each charge that the defect held. A relaxation stops, often at its first step in the second functional, once it is predicted to gain under 4 meV more in the first or 8 meV in the second, and that gain is counted. One that runs out of steps may have up to 50 meV left. The size correction (after Kumagai and Oba) uses a static permittivity of 13.1.", "Only the nearest neighbours are listed, so longer bonds may be left out."], "caution": "Some of these results are doubtful; see the notes after them.", "structure": {"cell": {"a": 5.083}, "sites": [["Si", "3c", 0, 0.5, 0.5], ["P", "4e", 0.2274, 0.2274, 0.2274]], "relaxed_in": "r²SCAN", "starting_structure": "a calculated one from the Alexandria database"}, "values": {"host_band_gap_eV": 0.92, "stable_charges": [1, 0, -1], "transition_levels": [{"charges": "+1/0", "above_valence_band_eV": 0.58, "below_conduction_band_eV": 0.34}, {"charges": "0/-1", "above_valence_band_eV": 0.85, "below_conduction_band_eV": 0.07}]}, "ground_state": {"method": "r²SCAN", "program": "our DFT code", "energy_above_hull_meV_per_atom": 31, "magnetic_order": "none"}, "notes_on_the_results": {"notes": ["VASP then ran DD-RSH-CAM on three of the defect's structures and on the perfect cell, with the atoms held. Those are the states that were stable in r²SCAN or might become so, and the hybrid hasn't tested any other charge. The valence-band top is the perfect cell's highest level, moved by r²SCAN's step from its k-point to the true top, and the gap of 0.9 eV is DD-RSH-CAM's by our DFT code. DD-RSH-CAM's share of exact exchange falls from 100% at short range to 9% at long range, which is the inverse of the crystal's electronic permittivity, and is half way between at 0.4 Å.", "As the Fermi level rises through the gap, the defect's charge goes from +1 to 0, then −1. (+1/0) lies 0.58 eV above the valence-band top and 0.34 eV below the conduction-band bottom. (0/−1) lies 0.85 eV above the valence-band top and 0.07 eV below the conduction-band bottom.", "Counting from the valence-band top, the study from r²SCAN's energies, in HSE06's gap of 1.0 eV, has (+1/0) at 0.64 eV; (0/−1) at 0.95 eV. That puts (+1/0) 0.37 eV and (0/−1) 0.07 eV below HSE06's conduction-band bottom.", "At a charge of +1, it has 2 Si at 1.69 Å, where P had 3 Si at 2.27 Å (of which 1 Si is now 3.24 Å away), and lies 0.8 Å off the site. At a charge of 0, with one unpaired electron and 44% of the atoms' spin on one Si, it has 2 Si at 1.68 Å, where P had 3 Si at 2.27 Å (of which 1 Si is now 3.60 Å away), and lies 0.8 Å off the site, and one Si atom has moved 0.9 Å away from the defect's site. At a charge of −1, it has 2 Si at 1.68 Å, where P had 3 Si at 2.27 Å (of which 1 Si is now 3.85 Å away), and lies 0.8 Å off the site, and one Si atom has moved 1.2 Å away from the defect's site.", "The level (0/−1) lies so near the conduction-band bottom that the charge −1 may not be stable.", "The remaining notes are on the crystal's structure and ground state.", "At its size, the gap in r²SCAN is typically 20 to 40% too narrow, by our tests, and can be under half the real one."]}, "run_times": {"this_property": ["Our DFT code, r²SCAN DFPT permittivity and Born charges with their ground state (7 atoms, 500 k-points, 14×14×14 k-mesh for the density and further k-points of its own for the field's response): 37 s on 4 vCPUs (Intel Xeon 6975P-C).", "Our DFT code, RPA@r²SCAN dielectric matrix at one q-point with its ground state (7 atoms, 4 k-points, 1,178 empty bands, 150 eV screening cutoff): 11 s on 16 vCPUs (AMD EPYC).", "Our DFT code, DD-RSH-CAM single point (7 atoms, 108 k-points): 13 s on 16 vCPUs (Intel Xeon).", "Our DFT code, DD-RSH-CAM's screened stand-in single point with band energies (7 atoms, 108 k-points, bands at 2 k-points): 31 s on 16 vCPUs (AMD EPYC).", "Our DFT code, r²SCAN single point (7 atoms, 5×5×5 k-mesh): 3 s on 4 vCPUs (Intel Xeon 6975P-C).", "Our DFT code, HSE06 single point with band energies (7 atoms, 108 k-points, bands at 2 k-points): 15 s on 16 vCPUs (AMD EPYC).", "Our DFT code, r²SCAN single point with band energies (7 atoms, 128 k-points, bands at 4 k-points): 4 s on 4 vCPUs (AMD EPYC).", "Our DFT code, r²SCAN DFPT Γ-point phonons, permittivity and Born charges with their ground state (7 atoms, 500 k-points, 14×14×14 k-mesh for the density and further k-points of its own for the field's response): 45 s on 16 vCPUs (AMD EPYC).", "pydefect, finite-size charge corrections, 12 runs: 2 to 3 s each on 4 vCPUs, summing to 28 s.", "Its runs, timed or not, include those on the perfect crystal, and the semilocal search for the defect's structures."]}}